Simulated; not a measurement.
{"formula": "Lu3Co", "space_group": "Pnma", "property": "electric field gradients and quadrupole couplings", "method": {"name": "r²SCAN", "program": "dft", "known_error": "In our tests on 74 crystals, none a known magnet or with a U, 83 quadrupole couplings lay typically 10% from the measured ones, but small ones can be far off, and in four salts with nearly degenerate d orbitals Fe's Mössbauer splittings were mostly 1.6 to 3 times too large."}, "notes": ["The gradients are for atoms at rest. Vzz is the tensor's principal value of largest size. A coupling is the size of eQVzz/h, for the isotope's tabulated quadrupole moment Q (Stone, IAEA, INDC(NDS)-0833, 2021). A site's number counts its element's sites in the structure's order.", "Spin–orbit coupling is left out, which can move the gradients at and beside Lu. In our tests it moved some heavy elements' by next to nothing, and Bi's in Bi₂Se₃ by over half.", "The gradients are those of the magnetic state, whose order, uneven filling of the orbitals or slight distortion can give a site a gradient or an asymmetry that the structure's symmetry forbids. Where it makes a site's atoms differ, the largest is given. An NQR line leaves out the hyperfine field of that order, which would split it.", "The remaining notes are on the crystal's structure and ground state.", "r²SCAN puts the magnetic metals Cr, Fe and Co too low in energy beside many of their compounds, so one that has been made can seem unstable, most of all where that element is among its competing phases."], "caution": "Some of these results are doubtful; see the notes after them.", "values": {"sites": {"Lu1": {"Vzz_1e21_V_per_m2": -9.15, "asymmetry": 0.6, "isotope": "175Lu", "quadrupole_coupling_size_MHz": 772, "highest_NQR_line_MHz": 159}, "Lu2": {"Vzz_1e21_V_per_m2": -13.1, "asymmetry": 0.57, "isotope": "175Lu", "quadrupole_coupling_size_MHz": 1105, "highest_NQR_line_MHz": 229}, "Co": {"Vzz_1e21_V_per_m2": -4.08, "asymmetry": 0.97, "Vzz_axis": "along b", "isotope": "59Co", "quadrupole_coupling_size_MHz": 41.4, "highest_NQR_line_MHz": 7.98}}}, "structure": {"cell": {"a": 6.758, "b": 8.991, "c": 6.096}, "sites": [["Lu", "4c", 0.0426, 0.25, 0.1318], ["Lu", "8d", 0.1759, 0.0652, 0.6783], ["Co", "4c", 0.3915, 0.25, 0.964]], "relaxed_in": "r²SCAN", "starting_structure": "a calculated one from the Materials Project"}, "ground_state": {"method": "r²SCAN", "program": "dft", "energy_above_hull_meV_per_atom": 9, "magnetic_order": "antiferromagnetic", "kind_of_order_is_decided_in_this_method": false}, "notes_on_the_results": {"notes": ["By Löwdin's projections, Co's d orbitals hold 7.99 electrons, and dxy + dx²−y² − (dxz + dyz)/2 − dz² is −0.01, with z along the axis of Vzz. These counts move charge from anions to cations, so they compare only between sites with like neighbours, and to about 0.03 electron. A positive imbalance makes Vzz more positive, but uneven p orbitals, which aren't counted, often outweigh it.", "At Lu1 and Lu2, a coarser mesh of k-points may change the gradient by up to a quarter, or by 0.04 × 10²¹ V/m² where it is small.", "Where the asymmetry is near 1, Vzz's sign and axis say little.", "The remaining notes are on the crystal's structure and ground state.", "The magnetic order is undecided, since the lowest states are too close to rank with confidence. DFT often gives a metal weak moments that the real one lacks, so this one's may not be real."]}, "run_times": {"this_property": ["r²SCAN single point with electric field gradients, 2 runs (16 atoms, spin-polarised): 10 min (240 k-points) and 13 min (540 k-points) on 16 vCPUs.", "r²SCAN single point (16 atoms, 240 k-points, spin-polarised): 8.0 min on 16 vCPUs (AMD EPYC).", "Together these used 8.3 vCPU-hours."]}}